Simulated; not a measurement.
{"series": "Ions by the loss of H from esters, in the gas", "what_changes": "the molecule", "about": "These values are gathered from the members' own records, and the series may have further members that aren't given here. A pair of members is compared in the methods that have both. The methods disagree on it if two put it in opposite orders, each by more than any stated margin, and it's otherwise too close to tell if one is within that margin. Signs are counted likewise. A percentage is null where the mean size is within the margin. Agreement between methods doesn't show that they're right.", "quantities": [{"quantity": "the threshold at 0 K of dissociative attachment, with the electron on what is lost, in eV", "methods_and_checks": ["A threshold is the least energy that an electron has to bring for the parts at rest, with no barrier or resonance calculated, and a negative one means that the step gives out energy. Single points in PySCF, in a triple-zeta basis with diffuse functions (quadruple zeta for CCSD(T)), on ωB97X-D3(BJ) structures, with a shared spin–orbit shift and, unless the value is vertical, zero-point energy. A member may never have been made. Each ion has the lowest form that any start reached. Other isomers weren't searched for, and may lie lower. Thresholds of attachment aren't checked against measurements."], "members": [{"member": "e⁻ + HCOOMe → CH2OCHO + H⁻", "ωB97M-V": 3.43, "PBE0-D3(BJ)": 3.46, "r²SCAN-D4": 3.3, "B2GP-PLYP-D3(BJ)": 3.63, "CCSD(T)": 3.51}, {"member": "e⁻ + HCOOMe → CH3OCO + H⁻", "ωB97M-V": 3.46, "PBE0-D3(BJ)": 3.5, "r²SCAN-D4": 3.36, "B2GP-PLYP-D3(BJ)": 3.62, "CCSD(T)": 3.5}, {"member": "e⁻ + AcOMe → CH3C(O)OCH2 + H⁻", "note": "CH3C(O)OCH2 keeps 1 imaginary mode, of up to 155i cm⁻¹, which pushing the atoms that way didn't remove.", "ωB97M-V": 3.41, "PBE0-D3(BJ)": 3.43, "r²SCAN-D4": 3.28, "B2GP-PLYP-D3(BJ)": 3.6, "CCSD(T)": 3.49}, {"member": "e⁻ + AcOMe → CH3OC(O)CH2 + H⁻", "ωB97M-V": 3.42, "PBE0-D3(BJ)": 3.45, "r²SCAN-D4": 3.27, "B2GP-PLYP-D3(BJ)": 3.6, "CCSD(T)": 3.47}, {"member": "e⁻ + AcOEt → CH3CHOC(O)CH3 + H⁻", "ωB97M-V": 3.34, "PBE0-D3(BJ)": 3.34, "r²SCAN-D4": 3.18, "B2GP-PLYP-D3(BJ)": 3.53, "CCSD(T)": 3.43}, {"member": "e⁻ + butyrolactone → C4H5O2 (SMILES O=C1[CH]CCO1) + H⁻", "ωB97M-V": 3.25, "PBE0-D3(BJ)": 3.26, "r²SCAN-D4": 3.08, "B2GP-PLYP-D3(BJ)": 3.44, "CCSD(T)": 3.33}, {"member": "e⁻ + CH2=CMeCOOMe → CH3C(CH2)C(O)OCH2 + H⁻", "note": "CH3C(CH2)C(O)OCH2 keeps 1 imaginary mode, of up to 124i cm⁻¹, which pushing the atoms that way didn't remove.", "ωB97M-V": 3.41, "PBE0-D3(BJ)": 3.43, "r²SCAN-D4": 3.26, "B2GP-PLYP-D3(BJ)": 3.6, "CCSD(T)": 3.49}, {"member": "e⁻ + AcOnBu → CH3CH2CH2CHOC(O)CH3 + H⁻", "ωB97M-V": 3.37, "PBE0-D3(BJ)": 3.36, "r²SCAN-D4": 3.21, "B2GP-PLYP-D3(BJ)": 3.55, "CCSD(T)": 3.45}, {"member": "e⁻ + AcOtBu → (CH3)3COC(O)CH2 + H⁻", "ωB97M-V": 3.42, "PBE0-D3(BJ)": 3.46, "r²SCAN-D4": 3.28, "B2GP-PLYP-D3(BJ)": 3.6, "CCSD(T)": 3.48}, {"member": "e⁻ + PGMEA → CH3OCH2C(CH3)OC(O)CH3 + H⁻", "ωB97M-V": 3.4, "PBE0-D3(BJ)": 3.38, "r²SCAN-D4": 3.22, "B2GP-PLYP-D3(BJ)": 3.6, "CCSD(T)": 3.5}], "agreement": {"margin": 0.05, "all methods": {"on_each_member's_sign": {"agree": 10, "disagree": 0}, "on_each_pair's_order": {"agree": 14, "disagree": 0, "too_close_to_tell": 31}}, "PBE0-D3(BJ) against ωB97M-V": {"on_each_member's_sign": {"agree": 10, "disagree": 0}, "on_each_pair's_order": {"agree": 18, "disagree": 0, "too_close_to_tell": 27}, "mean_difference": 0.016, "mean_absolute_difference_as_percent_of_the_mean_size": 0.6, "mean_absolute_difference_in_changes_between_members_as_percent_of_their_mean_size": 38.9}, "r²SCAN-D4 against ωB97M-V": {"on_each_member's_sign": {"agree": 10, "disagree": 0}, "on_each_pair's_order": {"agree": 18, "disagree": 0, "too_close_to_tell": 27}, "mean_difference": -0.147, "mean_absolute_difference_as_percent_of_the_mean_size": 4.3, "mean_absolute_difference_in_changes_between_members_as_percent_of_their_mean_size": 42.8}, "B2GP-PLYP-D3(BJ) against ωB97M-V": {"on_each_member's_sign": {"agree": 10, "disagree": 0}, "on_each_pair's_order": {"agree": 18, "disagree": 0, "too_close_to_tell": 27}, "mean_difference": 0.186, "mean_absolute_difference_as_percent_of_the_mean_size": 5.5, "mean_absolute_difference_in_changes_between_members_as_percent_of_their_mean_size": 20.5}, "CCSD(T) against ωB97M-V": {"on_each_member's_sign": {"agree": 10, "disagree": 0}, "on_each_pair's_order": {"agree": 15, "disagree": 0, "too_close_to_tell": 30}, "mean_difference": 0.074, "mean_absolute_difference_as_percent_of_the_mean_size": 2.2, "mean_absolute_difference_in_changes_between_members_as_percent_of_their_mean_size": 32.5}}}, {"quantity": "the threshold at 0 K of dissociative ionisation, in eV"}, {"quantity": "the threshold at 0 K of dissociative attachment, with the electron on what remains, in eV", "methods_and_checks": ["A threshold is the least energy that an electron has to bring for the parts at rest, with no barrier or resonance calculated, and a negative one means that the step gives out energy. Single points in PySCF, in a triple-zeta basis with diffuse functions (quadruple zeta for CCSD(T)), on ωB97X-D3(BJ) structures, with a shared spin–orbit shift and, unless the value is vertical, zero-point energy. A member may never have been made. Each ion has the lowest form that any start reached. Other isomers weren't searched for, and may lie lower. Thresholds of attachment aren't checked against measurements."], "members": [{"member": "e⁻ + HCOOMe → CH2OCHO⁻ + H", "ωB97M-V": 3.4, "PBE0-D3(BJ)": 3.43, "r²SCAN-D4": 3.42, "B2GP-PLYP-D3(BJ)": 3.44, "CCSD(T)": 3.44}, {"member": "e⁻ + HCOOMe → CH3OCO⁻ + H", "ωB97M-V": 2.85, "PBE0-D3(BJ)": 2.97, "r²SCAN-D4": 2.91, "B2GP-PLYP-D3(BJ)": 2.91, "CCSD(T)": 2.87}, {"member": "e⁻ + AcOMe → CH3C(O)OCH2⁻ + H", "ωB97M-V": 3.63, "PBE0-D3(BJ)": 3.63, "r²SCAN-D4": 3.59, "B2GP-PLYP-D3(BJ)": 3.67, "CCSD(T)": 3.65}, {"member": "e⁻ + AcOMe → CH3OC(O)CH2⁻ + H", "ωB97M-V": 2.54, "PBE0-D3(BJ)": 2.5, "r²SCAN-D4": 2.46, "B2GP-PLYP-D3(BJ)": 2.52, "CCSD(T)": 2.55}, {"member": "e⁻ + AcOEt → CH3CHOC(O)CH3⁻ + H", "ωB97M-V": 3.69, "PBE0-D3(BJ)": 3.69, "r²SCAN-D4": 3.65, "B2GP-PLYP-D3(BJ)": 3.73, "CCSD(T)": 3.72}, {"member": "e⁻ + butyrolactone → C4H5O2⁻ (from the SMILES O=C1[CH]CCO1) + H", "ωB97M-V": 2.38, "PBE0-D3(BJ)": 2.33, "r²SCAN-D4": 2.29, "B2GP-PLYP-D3(BJ)": 2.34, "CCSD(T)": 2.37}, {"member": "e⁻ + CH2=CMeCOOMe → CH3C(CH2)C(O)OCH2⁻ + H", "ωB97M-V": 3.58, "PBE0-D3(BJ)": 3.47, "r²SCAN-D4": 3.33, "B2GP-PLYP-D3(BJ)": 3.55, "CCSD(T)": 3.57}, {"member": "e⁻ + AcOnBu → CH3CH2CH2CHOC(O)CH3⁻ + H", "ωB97M-V": 3.57, "PBE0-D3(BJ)": 3.58, "r²SCAN-D4": 3.52, "B2GP-PLYP-D3(BJ)": 3.61, "CCSD(T)": 3.59}, {"member": "e⁻ + AcOtBu → (CH3)3COC(O)CH2⁻ + H", "ωB97M-V": 2.52, "PBE0-D3(BJ)": 2.48, "r²SCAN-D4": 2.43, "B2GP-PLYP-D3(BJ)": 2.49, "CCSD(T)": 2.5}, {"member": "e⁻ + PGMEA → CH3OCH2C(CH3)OC(O)CH3⁻ (as loosely held pieces) + H", "note": "CH3OCH2C(CH3)OC(O)CH3⁻ has 1 stretched or broken O–C bond (2.96 Å). Without the long bond, its pieces are CH3O (Hirshfeld charge -0.77) and C5H8O2 (Hirshfeld charge -0.23). So this value isn't comparable with an intact ion's.", "ωB97M-V": 2.86, "PBE0-D3(BJ)": 2.84, "r²SCAN-D4": 2.72, "B2GP-PLYP-D3(BJ)": 2.79, "CCSD(T)": 2.84}], "agreement": {"margin": 0.05, "all methods": {"on_each_member's_sign": {"agree": 10, "disagree": 0}, "on_each_pair's_order": {"agree": 39, "disagree": 1, "too_close_to_tell": 5}}, "PBE0-D3(BJ) against ωB97M-V": {"on_each_member's_sign": {"agree": 10, "disagree": 0}, "on_each_pair's_order": {"agree": 39, "disagree": 0, "too_close_to_tell": 6}, "mean_difference": -0.01, "mean_absolute_difference_as_percent_of_the_mean_size": 1.4, "mean_absolute_difference_in_changes_between_members_as_percent_of_their_mean_size": 11.0}, "r²SCAN-D4 against ωB97M-V": {"on_each_member's_sign": {"agree": 10, "disagree": 0}, "on_each_pair's_order": {"agree": 40, "disagree": 1, "too_close_to_tell": 4}, "mean_difference": -0.07, "mean_absolute_difference_as_percent_of_the_mean_size": 2.8, "mean_absolute_difference_in_changes_between_members_as_percent_of_their_mean_size": 15.8}, "B2GP-PLYP-D3(BJ) against ωB97M-V": {"on_each_member's_sign": {"agree": 10, "disagree": 0}, "on_each_pair's_order": {"agree": 41, "disagree": 0, "too_close_to_tell": 4}, "mean_difference": 0.003, "mean_absolute_difference_as_percent_of_the_mean_size": 1.3, "mean_absolute_difference_in_changes_between_members_as_percent_of_their_mean_size": 8.6}, "CCSD(T) against ωB97M-V": {"on_each_member's_sign": {"agree": 10, "disagree": 0}, "on_each_pair's_order": {"agree": 41, "disagree": 0, "too_close_to_tell": 4}, "mean_difference": 0.008, "mean_absolute_difference_as_percent_of_the_mean_size": 0.6, "mean_absolute_difference_in_changes_between_members_as_percent_of_their_mean_size": 4.2}}}]}